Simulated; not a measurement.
{"formula": "Ga5As3Se3", "space_group": "Pmm2", "property": "point defect", "of": {"defect": "Si on Ga's site", "site": ["Ga", "2g", 0, 0.3419, 0.0079]}, "method": {"name": "HSE06 supercell at one k-point, with the atoms held where r²SCAN+rVV10 left them after a search in PBEsol, and corrected for its size", "program": "VASP 6.6.1, with our DFT code for the band gap and the permittivities, and pydefect 0.10.1 for the correction"}, "notes": ["Charges from +1 to −1 were calculated, in a supercell of 55 atoms whose images lie 9.7 Å apart. There, at one mean-value k-point, away from Γ, VASP relaxed 13 defect structures with PBEsol, and then, with r²SCAN+rVV10, the best at each charge that the defect held. A relaxation stops, often at its first step in the second functional, once it is predicted to gain under 4 meV more in the first or 8 meV in the second, and that gain is counted. One that runs out of steps may have up to 50 meV left. The size correction (after Kumagai and Oba) uses a static permittivity of 11.1 to 12.8 by axis. Of three sites it is on the one that is lowest at a charge of +1, by 0.00 and 0.04 eV in PBEsol. Its other charges were started only there, and on another site its levels may differ.", "Only the nearest neighbours are listed, so longer bonds may be left out."], "caution": "Some of these results are doubtful; see the notes after them.", "structure": {"cell": {"a": 3.932, "b": 11.768, "c": 5.62}, "sites": [["Ga", "1a", 0, 0, 0], ["Ga", "2g", 0, 0.3419, 0.0079], ["Ga", "2h", 0.5, 0.1695, 0.5033], ["As", "1c", 0.5, 0, 0.2541], ["As", "2g", 0, 0.1718, 0.7573], ["Se", "1b", 0, 0.5, 0.7553], ["Se", "2h", 0.5, 0.3454, 0.2768]], "relaxed_in": "r²SCAN+rVV10", "starting_structure": "a calculated one, made by putting other elements into a structure from the Materials Project or the Crystallography Open Database and relaxing it with the learned potential PET-OMat"}, "values": {"host_band_gap_eV": 1.47, "stable_charges": [1, 0], "further_charges_may_be_stable": true, "transition_levels": [{"charges": "+1/0", "above_valence_band_eV": null, "below_conduction_band_eV": null}]}, "ground_state": {"method": "r²SCAN+rVV10", "program": "our DFT code", "energy_above_hull_meV_per_atom": 7, "magnetic_order": "none"}, "notes_on_the_results": {"notes": ["VASP then ran HSE06 on three of the defect's structures and on the perfect cell, with the atoms held. Those are the states that were stable in r²SCAN or might become so, and the hybrid hasn't tested any other charge. The valence-band top is the perfect cell's highest level, moved by r²SCAN's step from its k-point to the true top, and the gap of 1.5 eV is HSE06's by our DFT code.", "As the Fermi level rises through the gap, the defect's charge goes from +1 to 0. (+1/0) isn't settled: at a charge of 0, the search for a trapped electron found only one that has at most a quarter of its orbital on any one atom, and whose depth this method can't give. It isn't known whether the defect can turn negative.", "Counting from the valence-band top, the study from r²SCAN+rVV10's energies, in the same gap, has (+1/0) at 1.41 eV.", "At a charge of +1, it has 3 Se at 2.23 to 2.36 Å and 1 As at 2.38 Å, where Ga had 3 Se at 2.34 to 2.48 Å and 1 As at 2.45 Å.", "These further numbers aren't settled. By HSE06's own states, at +1, 0 and −1, (+1/0) lies 0.12 eV inside the conduction band.", "The remaining notes are on the crystal's structure and ground state.", "At its size, the gap in r²SCAN+rVV10 is typically 20 to 40% too narrow, by our tests, and can be under half the real one."], "on_the_method": {"known_error": "Twenty donors' levels were 0.13 eV from measured ones on average, but the eight deeper than 0.1 eV were 0.3 off and the worst 1.2."}}, "run_times": {"this_property": ["Our DFT code, r²SCAN single point, 2 runs (11 atoms): 19 s (32 k-points) and 36 s (140 k-points) on 4 vCPUs (AMD EPYC).", "Our DFT code, r²SCAN single point with band energies (11 atoms, 100 k-points, bands at 118 k-points): 21 s on 16 vCPUs (AMD EPYC).", "Our DFT code, r²SCAN single point with band energies (11 atoms, 100 k-points, bands at 26 k-points): 25 s on 4 vCPUs (AMD EPYC).", "Our DFT code, HSE06 single point with band energies (11 atoms, 64 k-points, bands at 1 k-point): 3.2 min on 16 vCPUs (Intel Xeon).", "Our DFT code, r²SCAN single point with band energies (11 atoms, 72 k-points, bands at 4 k-points): 24 s on 4 vCPUs (Intel Xeon).", "Our DFT code, r²SCAN DFPT Γ-point phonons, permittivity and Born charges with their ground state (11 atoms, 100 k-points, further k-points of its own for the field's response): 3.0 min on 16 vCPUs (Intel Xeon).", "pydefect, finite-size charge corrections, 22 runs: 1 to 3 s each on 4 vCPUs, summing to 42 s.", "Its runs, timed or not, include those on the perfect crystal, and the semilocal search for the defect's structures."]}}